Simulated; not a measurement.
{"formula": "Y3As2S", "space_group": "P-3m1", "property": "optical response and colour of a metal", "method": {"name": "r²SCAN", "program": "dft", "known_error": "In our tests on 21 metals, its reflectance near 633 nm missed the measured one by 4 percentage points in the median, but by 19 to 28 in copper, TiN and AuAl₂, and in an earlier test by 38 in VN."}, "notes": ["The spectrum is that of independent particles, without local fields or spin–orbit coupling. The free electrons' damping isn't calculated, but taken as 0.1 eV. The transitions between bands are smeared by 0.1 eV, and their lifetimes, which would smooth peaks and dips, are left out.", "A reflectance is a flat surface's at normal incidence, and the colour is that of its mirror reflection in daylight. They and ε are means over polarisations. The film is free-standing and has that mean ε, and the sunlight is AM1.5G. The sphere is far smaller than the wavelength, and a value for a range is a mean over photon energy.", "The lowest plasmon is taken as the first energy at which ε₁ rises through zero with an ε₂ under 2, or under 5 if that zero is sharp. The strongest peak of energy loss can lie far higher."], "caution": "The crystal's structure or ground state is in some doubt; see the notes after the results.", "structure": {"cell": {"a": 4.057, "c": 9.906}, "sites": [["Y", "1a", 0, 0, 0], ["Y", "2d", "1/3", "2/3", 0.3337], ["As", "2d", "1/3", "2/3", 0.8286], ["S", "1b", 0, 0, 0.5]], "relaxed_in": "r²SCAN", "starting_structure": "a calculated one from the Open Quantum Materials Database"}, "values": {"unscreened_plasma_energy_of_free_electrons_eV": 4.38, "polarisation_of_plasmon_and_onset": "none, as they are those of the mean ε", "lowest_plasmon_eV": 1.39, "interband_onset_eV": null, "width_of_clear_window_above_plasmon_eV": 0.29, "reflectance_percent": {"450 nm": 32, "550 nm": 25, "633 nm": 23, "650 nm": 23}, "permittivity_at_633_nm": {"ε1": 6.6, "ε2": 3.5}, "interband_ε2": {"0.5 eV": 0.69, "0.75 eV": 0.35, "1 eV": 0.22, "1.25 eV": 0.17, "1.5 eV": 0.15, "2 eV": 3.4, "3 eV": 8.6, "5 eV": 8.5}, "colour_CIELAB": {"L*": 58, "a*": 0, "b*": -9, "C*": 9}, "sunlight_absorbed_by_an_opaque_piece_percent": 59, "daylight_through_a_10_nm_film_percent": 61, "width_of_hyperbolic_range_eV": 0.0, "absorption_of_a_small_sphere_in_water_um2_per_um3": {"400 to 700 nm": 8.7, "700 to 1350 nm": 19}, "mean_interband_ε2_from_800_to_2500_nm": 0.27}, "ground_state": {"method": "r²SCAN", "program": "dft", "energy_above_hull_meV_per_atom": 13, "magnetic_order": "none"}, "notes_on_the_results": {"notes": ["The free electrons' plasma energy is 4.38 eV (4.4 across c and 4.3 along c). With the transitions between bands, the lowest plasmon lies at 1.39 eV, where the mean ε₁ rises through zero and ε₂, with the free electrons' part, is 0.86. By axis, the lowest plasmons are: 1.37 eV across c and 1.43 eV along c.", "Up to 8 eV, the mean ε₂ of the transitions between bands has local peaks of 8.8 at 3.2 eV and 8.7 at 4.9 eV. It is already over 1 at 0.3 eV, the lowest energy that is looked at, so no onset is given. But it falls under 1 higher up. Counting only energies below 5 eV, it stays there longest from 0.41 eV, and that stretch ends at 1.68 eV. It stays under 1 from the plasmon up to 1.68 eV, which is a clear window of 0.29 eV.", "Between 0.5 and 5 eV, a small sphere of it in water absorbs with its most prominent peak at 1.22 eV, where its cross-section for each volume is 97 μm² per μm³ and ε is −3.2 + 1.2i for the polarisation that absorbs most. The sphere's plasmon needs ε₁ near −3.5 and a small ε₂.", "From 6.60 eV to 7.52 eV, ε₁ is negative for one polarisation and positive for another. But to count as hyperbolic it has to be larger in size than ε₂ in both, and no such range is 0.05 eV wide. Within that stretch it comes nearest at 6.76 eV, where ε is −0.35 + 7.0i across c and 0.34 + 6.8i along c.", "The remaining notes are on the crystal's structure and ground state.", "The crystal lies 13 meV per atom above another structure of this formula, one from Alexandria in space group Immm."]}, "run_times": {"this_property": ["r²SCAN single point with independent-particle optics (6 atoms, 540 k-points, 91 bands, k·p interpolation between the k-points): 52 s on 4 vCPUs (AMD EPYC)."]}}